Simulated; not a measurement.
{"formula": "BiFeO3", "space_group": "P4mm", "property": "vacancy", "of": {"defect": "Fe vacancy", "charge": 0}, "method": {"name": "r²SCAN+U (U = 2.5 eV on Fe) supercell, relaxed in a fixed cell", "program": "dft"}, "notes": ["Only the neutral defect was calculated, though in a crystal with a gap a charged one may cost less.", "The values leave out spin–orbit coupling.", "The remaining notes are on the crystal's structure and ground state.", "In our tests on oxides, the gap in r²SCAN with a U missed measured ones by 0.5 eV on average, and was about as often too wide as too narrow.", "With spin–orbit coupling a gap in r²SCAN+U is usually too narrow, so it needn't be nearer the real one than the gap without.", "r²SCAN+U can choose the wrong magnetic order, or give one to a crystal that really has none."], "structure": {"cell": {"a": 3.721, "c": 4.788}, "sites": [["Bi", "1a", 0, 0, 0], ["Fe", "1b", 0.5, 0.5, 0.4299], ["O", "1b", 0.5, 0.5, 0.8123], ["O", "2c", 0.5, 0, 0.2826]], "relaxed_in": "r²SCAN+U (U = 2.5 eV on Fe)", "starting_structure": "a calculated one from the Open Quantum Materials Database"}, "values": {"formation_energy_with_its_atom_put_in_its_element_eV": null, "element_as": null, "change_of_net_moment_muB": null}, "ground_state": {"method": "r²SCAN+U", "program": "dft", "energy_above_hull_meV_per_atom": 19, "magnetic_order": "antiferromagnetic"}, "notes_on_the_results": {"notes": ["Its energy isn't settled. The crystal itself has a lower form, into which the defect lets it relax. With the atom put back, the supercell of 80 atoms relaxes to 6 meV per atom under the crystal, or 0.48 eV in all. There Bi has moved furthest, by 0.24 Å, and to within 0.1 Å the space group is Pmc2_1. In a supercell of 80 atoms that repeats every 10.5 Å, the calculation gave 5.96 eV for the vacancy, against Fe's fitted energy. The vacancy is set against the supercell relaxed without it, which lies 0.48 eV under the undistorted crystal. The cell's net moment changed by 4.00 μB. A lone vacancy's energy in this crystal may be very different, so nothing here counts as a value. A learned potential (PET-OMat) finds the crystal itself ready to distort, as DFT does, so DFT started from the undistorted crystal. There was no general search for other minima, and one may be lower. Two further starting structures for DFT had a new bond between two of the vacancy's anions. One of those gave the lowest form. Its lead over the other forms may include the crystal's own gain.", "The remaining notes are on the crystal's structure and ground state.", "Another structure of this formula, a measured one (COD 2102909) in space group R3c, lies 15 meV per atom below the crystal."]}, "run_times": {"this_property": ["The learned potential PET-OMat, relaxations of a supercell with a vacancy (79 atoms, 1 defect position): 1.9 min on 16 vCPUs (AMD EPYC).", "r²SCAN+U relaxation in a fixed cell, 10 runs (9 k-points, spin-polarised): from 2.3 min (80 atoms, 7 steps) to 9.7 min (79 atoms, 21 steps) on 16 vCPUs (AMD EPYC), summing to 43 min.", "r²SCAN+U single point, 2 runs (10 atoms, spin-polarised): 9 s (72 k-points) and 13 s (128 k-points) on 4 vCPUs (AMD EPYC).", "r²SCAN+U single point, 2 runs (16 k-points, spin-polarised): 66 s (79 atoms) and 2.4 min (80 atoms) on 16 vCPUs (AMD EPYC).", "Together these used 13 vCPU-hours.", "Its runs, timed or not, include those on the perfect crystal, but not any shared ones behind its element's energy."]}}